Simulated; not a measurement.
{"formula": "RbEu(SeO4)2", "space_group": "C2/m", "property": "orbital make-up of the electronic states", "method": {"name": "r²SCAN, with Löwdin's projections of the states", "program": "our DFT code", "known_error": "In our tests on 61 crystals, our DFT code and VASP agreed within 0.05 eV on a centre and 1 point on a share nine times in ten, but another choice of orbitals often changes a share by 10 to 60% of itself, and typically moves a centre by 0.1 eV, or by 0.3 for an early metal's d and 0.7 for a metal's p."}, "notes": ["Our DFT code projects the states on free atoms' orbitals, made orthogonal by Löwdin's method, and our own script averages over energy, so counts and shares are approximate.", "A shell's centre is the mean energy of the middle 80% of its filled states, over all its element's atoms, and its marks are the means around their 10% and 90% points. Its count includes its share of the bonds, so a formally empty shell has one too.", "What a shell has below the lowest energy that is counted, as in the 2s bands of N, O and F, is left out, so its count can be short.", "Energies are from the valence-band top, and states are counted down to −12 eV, or −17 for Rb 4p. A shell may have gaps between its marks, so its centre is a mean and needn't be a level. Weight in a distant band can pull a mark far out, and the centre too.", "The shares of the highest filled and the lowest empty state are means over any states that are degenerate with them. Those within 0.3 eV can differ, since a flatter band nearby can outweigh that state.", "The rest of the states lies in shells that aren't named, such as most elements' outer s, or in no orbital, as between the atoms. Most metals' empty p shells aren't projected on, so their neighbours' counts and shares take in part of that weight.", "The d shell of Eu is wide enough to take in part of the neighbours' states, so its weight in the filled states can be too high.", "These states are calculated without spin–orbit coupling, which would split Eu 4f, Rb 4p and Se 4p.", "The remaining notes are on the crystal's structure and ground state.", "r²SCAN puts Eu's filled 4f levels too high, which narrows the gap of a compound of divalent Eu or closes it, and its volume can be 5% too small. It also binds trivalent Eu too weakly, by about 0.6 eV for each Eu atom beyond its usual error, in our test against measurement.", "Beside the open 4f shell of trivalent Ce, Eu or Yb, the gap in r²SCAN usually opens at the 4f levels, and was 4 to 8 times too narrow in our tests on five oxides.", "r²SCAN can choose the wrong magnetic order, or give one to a crystal that really has none."], "caution": "The crystal's structure or ground state is in some doubt; see the notes after the results.", "values": {"filled_shells": {"Rb 4p": {"electrons_per_atom": 6.0, "centre_eV": -7.97, "lower_mark_eV": -8.0, "upper_mark_eV": -7.9}, "Eu 5d": {"electrons_per_atom": 1.1, "centre_eV": -3.3, "lower_mark_eV": -7.5, "upper_mark_eV": -1.2}, "Eu 4f": {"electrons_per_atom": 6.2, "centre_eV": -0.79, "lower_mark_eV": -1.7, "upper_mark_eV": -0.1}, "Se 4p": {"electrons_per_atom": 1.4, "centre_eV": -5.29, "lower_mark_eV": -5.8, "upper_mark_eV": -3.8}, "O 2p": {"electrons_per_atom": 4.8, "centre_eV": -2.15, "lower_mark_eV": -5.7, "upper_mark_eV": -0.5}}, "shares_within_0.3_eV_of_the_valence_band_top_percent": {"Eu 4f": 63, "O 2p": 35, "the rest": 2}, "shares_within_0.3_eV_of_the_conduction_band_bottom_percent": {"Eu 4f": 85, "O 2p": 13, "the rest": 2}, "shares_of_the_highest_filled_state_percent": {"Eu 4f": 55, "O 2p": 44, "the rest": 2}, "shares_of_the_lowest_empty_state_percent": {"Eu 4f": 90, "O 2p": 8, "the rest": 2}, "other_spins_edge_below_the_valence_band_top_eV": 0.36, "other_spins_edge_above_the_conduction_band_bottom_eV": 3.84, "top_and_bottom_have_opposite_spins": false}, "structure": {"cell": {"a": 8.916, "b": 5.832, "c": 8.615, "beta": 93.6}, "sites": [["Rb", "2a", 0, 0, 0], ["Eu", "2c", 0, 0, 0.5], ["Se", "4i", 0.3785, 0, 0.7194], ["O", "4i", 0.2498, 0, 0.5729], ["O", "4i", 0.3116, 0, 0.8893], ["O", "8j", 0.0165, 0.2695, 0.3025]], "relaxed_in": "r²SCAN", "starting_structure": "a guess, made by putting other elements into another crystal's structure, and relaxing or resizing it with learned potentials"}, "ground_state": {"method": "r²SCAN", "program": "our DFT code", "energy_above_hull_meV_per_atom": 0, "magnetic_order": "ferromagnetic", "kind_of_order_is_decided_in_this_method": false}, "notes_on_the_results": {"notes": ["The highest energy at which Rb 4p holds most of the states is −7.78 eV, and the next band begins 1.80 eV above that.", "The remaining notes are on the crystal's structure and ground state.", "Its Eu has a moment of about 6 μB, which marks it as trivalent, or nearly so. The real trivalent ion has no moment in its ground state, since its orbital moment, which is left out here, cancels its spin. r²SCAN also puts its one empty majority-spin 4f level at or just above the Fermi level, which closes any real gap or makes it far too narrow.", "The magnetic order is undecided, since the lowest states are too close to rank with confidence."]}, "run_times": {"this_property": ["Our DFT code, r²SCAN single point with density of states (12 atoms, 144 k-points, 1,008-point k-mesh for the density of states, spin-polarised): 32 s on 16 vCPUs (AMD EPYC)."]}}